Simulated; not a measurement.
{"formula": "Sr2AgZn3", "space_group": "Fmmm", "property": "electric field gradients and quadrupole couplings", "method": {"name": "r²SCAN", "program": "dft", "known_error": "In our tests on 74 crystals, 83 quadrupole couplings of various elements lay typically 10% from the measured ones, and within 25% four times in five, though small ones can be far off."}, "notes": ["The gradients are for atoms at rest. Vzz is the tensor's principal value of largest size. A coupling is the size of eQVzz/h, for the isotope's tabulated quadrupole moment Q (Stone, IAEA, INDC(NDS)-0833, 2021). A site's number counts its element's sites in the structure's order."], "caution": "Some of these results are doubtful; see the notes after them.", "values": {"sites": {"Sr1": {"Vzz_1e21_V_per_m2": -2.73, "asymmetry": 0.26, "isotope": "87Sr", "quadrupole_coupling_size_MHz": 20.1, "highest_NQR_line_MHz": 3.33}, "Sr2": {"Vzz_1e21_V_per_m2": -2.46, "asymmetry": 0.27, "isotope": "87Sr", "quadrupole_coupling_size_MHz": 18.2, "highest_NQR_line_MHz": 3.01}, "Ag": {"Vzz_1e21_V_per_m2": 9.47, "asymmetry": 0.05}, "Zn1": {"Vzz_1e21_V_per_m2": 6.82, "asymmetry": 0.44, "Vzz_axis": "along a", "isotope": "67Zn", "quadrupole_coupling_size_MHz": 20.1, "highest_NQR_line_MHz": 5.83}, "Zn2": {"Vzz_1e21_V_per_m2": 6.24, "asymmetry": 0.42, "Vzz_axis": "along a", "isotope": "67Zn", "quadrupole_coupling_size_MHz": 18.4, "highest_NQR_line_MHz": 5.35}}}, "structure": {"cell": {"a": 8.624, "b": 9.087, "c": 15.657}, "sites": [["Sr", "8f", 0.25, 0.25, 0.25], ["Sr", "8g", 0.244, 0, 0], ["Ag", "8i", 0, 0, 0.1673], ["Zn", "8i", 0, 0, 0.3368], ["Zn", "16m", 0, 0.2447, 0.418]], "relaxed_in": "r²SCAN", "starting_structure": "a calculated one from the Alexandria database"}, "ground_state": {"method": "r²SCAN", "program": "dft", "energy_above_hull_meV_per_atom": 10, "magnetic_order": "none"}, "notes_on_the_results": {"notes": ["At Sr1, Sr2 and Ag, a coarser mesh of k-points may change the gradient by up to a quarter, or by 0.04 × 10²¹ V/m² where it is small."]}, "run_times": {"this_property": ["r²SCAN single point with electric field gradients, 2 runs (12 atoms): 17 s (600 k-points) and 17 s (288 k-points) on 16 vCPUs."]}}